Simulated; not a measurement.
{"material": "WSSe on WS₂", "family": "stacked monolayers of transition-metal dichalcogenides", "design": {"first": "WS2", "second": "WSSe"}, "what": "The band offsets of one monolayer on another. The barrier for an electron is the second sheet's conduction edge less the first's, and for a hole the first's valence edge less the second's. Where a sheet's two faces are of different elements, the one named last faces the other sheet. A polar sheet's free structure may be given either way up. No sheet's stability was tested. Structures are Cartesian, in Å.", "method": "Each free sheet is relaxed in r²SCAN+rVV10 within its structure type, after a rough relaxation in PBEsol. Its band edges against the vacuum are HSE06's, with r²SCAN's shift by spin–orbit coupling. A slightly strained common cell, relaxed in r²SCAN+rVV10, adds the dipole that joining makes. It stands for a twisted or incommensurate stack, on which the spacing and binding depend. The sheets' mixing of states and screening of each other are left out, as are excitons, and an alloy is one ordered cell. All is in VASP, without spin polarisation.", "check_against_measurements": {"summary": "Five measured barriers for electrons, all between dichalcogenides of Mo, W or Pt, were missed by 0.07 eV on average, and the difference between two that share a sheet by 0.13 eV, against 0.29 for predicting no change. Three are differences of excitons' energies that neglect their binding, so are probably too small (Baranowski 2017, Catanzaro 2023, Zhao 2024), one is converted from a valence offset (Li 2021, with Goryca 2019's gaps), and the only one from tunnelling spectra was missed by 0.26 eV (Zhang 2025). No polar sheet, no sheet of Zr, Hf or Pd, and no gap or binding energy was checked.", "properties": {"barrier for electrons": {"bar": "missed, with only five measured junctions and four independent changes, where it asks for six of each (their error in a change was 0.13 eV, against 0.29 for predicting none)", "least_change_taken_as_resolved": "0.3 eV"}}, "failed": {"barrier for holes": "an error in a change of 1.12 eV, against a bar of 0.35 and 1.07 for predicting no change, mostly through three doubtful measurements among nine"}}, "first": {"name": "WS2", "formula": "WS2", "structure_type": "trigonal prisms, like MoS₂", "edges_against_the_facing_vacuum_eV": {"r2SCAN": {"valence": -5.894, "conduction": -3.929}, "HSE06": {"valence": -6.093, "conduction": -3.777}, "HSE06_with_spin_orbit_shift": {"valence": -5.878, "conduction": -3.834}}, "edges_in_this_cell's_zone": ["K", "K"], "gap_eV": 2.044, "least_direct_gap_eV": 2.044, "vacuum_rise_from_far_to_facing_side_eV": -0.0, "before_relaxing": {"symbols": ["S", "W", "S"], "cell": [[3.1702, 0.0, 0.0], [-1.5851, 2.745474, 0.0], [0.0, 0.0, 17.166287]], "positions": [[0.0, 1.830316, 7.0], [0.0, 0.0, 8.583144], [0.0, 1.830316, 10.166287]]}, "relaxed": {"symbols": ["S", "W", "S"], "cell": [[3.173337, 0.0, 0.0], [-1.586668, 2.74819, 0.0], [0.0, 0.0, 17.126216]], "positions": [[-0.0, 1.832127, 7.0], [-0.0, 0.0, 8.563108], [-0.0, 1.832127, 10.126216]]}}, "second": {"name": "WSSe", "formula": "WSeS", "structure_type": "trigonal prisms, like MoS₂", "edges_against_the_facing_vacuum_eV": {"r2SCAN": {"valence": -5.272, "conduction": -3.432}, "HSE06": {"valence": -5.459, "conduction": -3.272}, "HSE06_with_spin_orbit_shift": {"valence": -5.229, "conduction": -3.325}}, "edges_in_this_cell's_zone": ["K", "K"], "gap_eV": 1.904, "least_direct_gap_eV": 1.904, "vacuum_rise_from_far_to_facing_side_eV": -0.709, "before_relaxing": {"symbols": ["S", "W", "Se"], "cell": [[3.1702, 0.0, 0.0], [-1.5851, 2.745474, 0.0], [0.0, 0.0, 17.387262]], "positions": [[0.0, 1.830316, 7.0], [0.0, 0.0, 8.583144], [0.0, 1.830316, 10.387262]]}, "relaxed": {"symbols": ["S", "W", "Se"], "cell": [[3.237731, 0.0, 0.0], [-1.618866, 2.803957, 0.0], [0.0, 0.0, 17.230382]], "positions": [[-0.0, 1.869305, 7.0], [-0.0, 0.0, 8.529773], [-0.0, 1.869305, 10.230382]]}}, "alignment": "type II, with electrons in WS₂ and holes in WSSe, 1.44 eV apart", "barriers_from_first_into_second_eV": {"electron": 0.466, "hole": -0.607}, "stack": {"principal_strains": [[0.0102, 0.0102], [-0.0099, -0.0099]], "spacing_A": 3.519, "rigid_binding_meV_per_A2": 18.01, "rise_of_second_sheet_by_the_dipole_eV": -0.042, "before_relaxing": {"symbols": ["S", "W", "S", "S", "W", "S", "S", "W", "S", "S", "W", "S", "S", "W", "S", "S", "W", "S", "S", "W", "S", "S", "W", "Se", "S", "W", "Se", "S", "W", "Se", "S", "W", "Se", "S", "W", "Se", "S", "W", "Se", "S", "W", "Se"], "cell": [[8.481472, 0.0, 0.0], [4.240736, 7.345172, 0.0], [0.0, 0.0, 23.695598]], "positions": [[8.481473, 4.896781, 7.0], [7.269834, 6.295861, 8.563108], [8.481473, 4.896781, 10.126216], [3.029098, 3.847471, 7.0], [10.298931, 5.246551, 8.563108], [3.029098, 3.847471, 10.126216], [6.058195, 2.798161, 7.0], [4.846556, 4.197241, 8.563108], [6.058195, 2.798161, 10.126216], [9.087292, 1.74885, 7.0], [7.875653, 3.147931, 8.563108], [9.087292, 1.74885, 10.126216], [3.634917, 0.69954, 7.0], [2.423278, 2.09862, 8.563108], [3.634917, 0.69954, 10.126216], [10.904751, 6.995402, 7.0], [5.452375, 1.04931, 8.563108], [10.904751, 6.995402, 10.126216], [5.452376, 5.946091, 7.0], [0.0, 0.0, 8.563108], [5.452376, 5.946091, 10.126216], [8.791472, 5.066781, 16.695598], [10.003111, 6.465861, 15.165825], [8.791472, 5.066781, 13.465216], [8.185652, 1.91885, 16.695598], [9.397292, 3.317931, 15.165825], [8.185652, 1.91885, 13.465216], [5.762375, 4.017471, 16.695598], [6.974014, 5.416551, 15.165825], [5.762375, 4.017471, 13.465216], [5.156555, 0.86954, 16.695598], [6.368195, 2.26862, 15.165825], [5.156555, 0.86954, 13.465216], [2.733277, 2.968161, 16.695598], [3.944917, 4.367241, 15.165825], [2.733277, 2.968161, 13.465216], [6.368194, 7.165402, 16.695598], [3.339097, 1.21931, 15.165825], [6.368194, 7.165402, 13.465216], [11.820569, 6.116091, 16.695598], [0.31, 0.17, 15.165825], [11.820569, 6.116091, 13.465216]]}, "relaxed": {"symbols": ["S", "W", "S", "S", "W", "S", "S", "W", "S", "S", "W", "S", "S", "W", "S", "S", "W", "S", "S", "W", "S", "S", "W", "Se", "S", "W", "Se", "S", "W", "Se", "S", "W", "Se", "S", "W", "Se", "S", "W", "Se", "S", "W", "Se"], "cell": [[8.481472, 0.0, 0.0], [4.240736, 7.345172, 0.0], [0.0, 0.0, 23.880631]], "positions": [[8.481545, 4.896805, 7.0], [7.269277, 6.296506, 8.553458], [8.479946, 4.89589, 10.100849], [3.029686, 3.846926, 7.000533], [10.299199, 5.246932, 8.553023], [3.030859, 3.849635, 10.105249], [6.057552, 2.798172, 7.000747], [4.847156, 4.197135, 8.553696], [6.058164, 2.79537, 10.107765], [9.087086, 1.748257, 7.000226], [7.875479, 3.147039, 8.552864], [9.090392, 1.748174, 10.104683], [3.635189, 0.700315, 7.000802], [2.424027, 2.099023, 8.553304], [3.634851, 0.700951, 10.108557], [10.905538, 6.995314, 7.000431], [5.452004, 1.049227, 8.55327], [10.903317, 6.997256, 10.107078], [5.452105, 5.946695, 7.000484], [2.5e-05, -0.000211, 8.55276], [5.451422, 5.945486, 10.107812], [8.790487, 5.066086, 16.880631], [10.003812, 6.466543, 15.339299], [8.792827, 5.067847, 13.62976], [8.185777, 1.919173, 16.88017], [9.397297, 3.317191, 15.339554], [8.182453, 1.919623, 13.626435], [5.762585, 4.017429, 16.880072], [6.973547, 5.416842, 15.338781], [5.761706, 4.018557, 13.624295], [5.156394, 0.87053, 16.879813], [6.367788, 2.269172, 15.33907], [5.15749, 0.870507, 13.622873], [2.733234, 2.967228, 16.880205], [3.944351, 4.366788, 15.338813], [2.732685, 2.964622, 13.626007], [6.368328, 7.165761, 16.880077], [3.339936, 1.21884, 15.338753], [6.368829, 7.166282, 13.623829], [11.821151, 6.116148, 16.880191], [0.309426, 0.169639, 15.338408], [11.820722, 6.114508, 13.624278]]}}, "run_times": ["r²SCAN+rVV10 relaxation of a free sheet in VASP, on 10×10 k-points, 2 runs (3 atoms): 177 to 328 s each on 16 vCPUs (AMD EPYC, Intel Xeon).", "r²SCAN and HSE06 bands of a free sheet in VASP, on 18×18 k-points, 2 runs (3 atoms): 328 to 591 s each on 16 vCPUs (AMD EPYC).", "r²SCAN bands of a free sheet with spin–orbit coupling in VASP, on 36×36 k-points, 2 runs (3 atoms): 400 to 524 s each on 16 vCPUs (AMD EPYC).", "r²SCAN+rVV10 search for the stack's spacing in VASP, on 3×3 k-points (42 atoms): 1,200 s on 16 vCPUs (AMD EPYC).", "r²SCAN+rVV10 relaxation of the stack in VASP, on 3×3 k-points (42 atoms): 1,765 s on 16 vCPUs (AMD EPYC).", "r²SCAN+rVV10 energy and dipole of the stack in VASP, on 3×3 k-points (42 atoms): 870 s on 16 vCPUs (AMD EPYC).", "r²SCAN+rVV10 energy and dipole of the stack's lower sheet in VASP, on 3×3 k-points (21 atoms): 439 s on 16 vCPUs (Intel Xeon).", "r²SCAN+rVV10 energy and dipole of the stack's upper sheet in VASP, on 3×3 k-points (21 atoms): 453 s on 16 vCPUs (Intel Xeon)."]}